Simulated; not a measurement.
{"material": "amorphous Al₀.₇Ta₀.₃O₁.₈ on Si₃Ge", "family": "amorphous insulators on silicon, germanium and other cubic channels", "design": {"channel": "Si3Ge", "host": "Al", "guest": "Ta", "share": 0.3, "nitrogen": 0}, "what": "band alignment of amorphous Al₀.₇Ta₀.₃O₁.₈ and Si₃Ge(001), as the mean of 10 stacks", "method": "A stack is periodic, with two abrupt interfaces on Si₃Ge(001), and has no native oxide, interlayer or hydrogen. No fixed charge is added. The insulator has just enough extra anions to take the electrons of the faces' cut bonds. The channel is an unstrained, ordered cell of eight atoms, and not a random alloy. The insulator was melted and quenched between the faces by the learned potential PET-MAD, with every mass set to 25 u, under restraints that keep the channel whole, its back bonds free of anions, the anions apart and the film unpolarised. Then r²SCAN relaxed it for up to about eight steps at one k-point, with the channel's inner planes held, and lined up the two sides by the potentials at their atoms. The insulator's edges are medians over 6 cells of the glass alone, which PET-MAD quenched and r²SCAN relaxed. They are from PBE0 with 1/ε∞ of exact exchange, in one snapshot of PET-MAD's zero-point and 300 K vibrations. The channel's edges are HSE06's at r²SCAN's lattice, with the valence edge raised as spin–orbit coupling raises r²SCAN's. The code is our DFT code, but for the channel's lattice and spin–orbit shift and the glass's ε∞, which are VASP's. VASP is version 6.6.1, in our patched build r9 for the channel, and our patched build r10 for the permittivity. Stacks and cells of the glass are tested by their structures, with limits of our own, and those that fail are left out of the means. A stack fails if no chain of bonds leads through its insulator, if it holds a molecule of N₂, or if it partly crystallised. A cell of the glass fails for either of the last two reasons, and also counts as partly crystallised if neighbouring cations' bond-order vectors q₆ overlap by over 0.5 on average. One with a bond between two anions is also run in r²SCAN on 2×2×2 k-points, and fails unless it has a gap of at least 0.5 eV there. Any that fail several tests are counted under only one. The method's own check against measurements was made without these tests. In 6 of the 6 cells of the glass that count, the conduction edge passes over a different number of empty levels in the snapshot than at rest, so its shift with the vibrations is partly a change of level. PET-MAD gives forces in two ways, as the gradient of its energy and by a quicker direct prediction, which needn't agree with it. The glass alone was quenched with the gradient. The stacks, and the glasses in the method's own check against measurements, were quenched with the direct forces. On average, the middles of the stacks' films are 96% as dense as the glass. The optical permittivity is from r²SCAN in VASP.", "check_against_measurements": {"summary": "This method failed its check, against internal photoemission from one group on 12 channels and photoemission from seven groups on silicon. Between channels, a change in the insulator's conduction edge over the channel's valence edge was 0.68 eV off (root mean square), where 0.5 was allowed and predicting no change gives 0.70. A change of insulator was 0.69 eV off for electrons, against 0.64, and 0.87 for holes, against 0.92. Without silica, both were about twice as far off as predicting no change. Against internal photoemission, the conduction edges of insulators other than silica lay 0.5 eV too low on silicon, on average, and 0.5 eV too high on germanium. Barriers for holes were 0.7 eV too high on average, and Al₂O₃'s and HfO₂'s on silicon 0.9 to 2.3 eV too high. Nine of the alloy channels weren't compared, SiGe among them. The channel's gap, which the barrier for electrons subtracts, is unchecked, as are the density, the permittivity and the bonds.", "properties": {}}, "caveats": ["The potential feels no long-range field, and it sets where the ions near the interface end up, and so the interface's dipole. Melting eight pairs again in r²SCAN moved their mean barriers by up to 0.7 eV, and the standard errors leave that out.", "A stack has a gap if r²SCAN gives it over 0.3 eV at its one k-point. The others are averaged in, and the mean is unsound if they are the majority.", "By our own rule, a cell is partly crystallised if its cations' strongest Bragg peak is over half a perfect crystal's. Glassy ones have 0.15 to 0.4 of it, and some lie between.", "The hybrid's gaps of these glasses can miss those of real films by about 2 eV either way. Silica's is 9.9 eV against a measured 8.9 (Afanas'ev and Stesmans, 2000)."], "against_photoemission": "This very pair wasn't compared. In the check's Al₂O₃ on Si, the insulator's conduction edge over the channel's valence edge is 1.37 eV below the median of 4 series of measurements (whose values span 0.6 eV), and the barrier for holes is 1.87 eV above the median of 6 series of measurements (whose values span 1.0 eV). This design may miss by another amount.", "percent_of_stacks_with_a_gap": 90.0, "channel_gap_ev": 0.915, "values": {"electron_barrier_ev": null, "hole_barrier_ev": null, "insulator_gap_ev": 6.814, "density_g_cm3": 4.653, "optical_permittivity": 3.093}, "standard_errors_of_sampling": {"electron_barrier_ev": 0.12, "hole_barrier_ev": 0.157, "insulator_gap_ev": 0.127, "density_g_cm3": 0.071, "optical_permittivity": 0.038}, "standard_deviation_between_stacks_ev": 0.294, "with_the_glass_edges_from": {"r2scan": {"electron_barrier_ev": null, "hole_barrier_ev": null}, "hse06": {"electron_barrier_ev": null, "hole_barrier_ev": null}, "dielectric_dependent_pbe0_at_rest": {"electron_barrier_ev": null, "hole_barrier_ev": null}}, "tests_of_the_structures": {"stacks": {"calculated": 10, "passed": 10}, "cells_of_the_glass": {"calculated": 6, "passed": 6}}, "definitions": "The barrier for holes is the channel's valence edge less the insulator's, and that for electrons is the insulator's conduction edge less the channel's. By our own rule, the glass's valence edge passes over one filled level for every 20 anions, which in oxides usually puts it 0.2 to 0.7 eV under the highest, and with nitrogen can put it further. Its conduction edge passes over up to as many empty levels that are spread over fewer than ten atoms.", "notes_on_the_results": {"why_null": "On silicon, melts by this potential put the conduction edges of Al₂O₃, AlN and ZrO₂ 0.9 to 1.7 eV below those from internal photoemission. Si₃Ge wasn't compared, but its faces are mostly silicon, so its barriers are left null too where the cations are mostly Al or mostly Zr."}, "run_times": ["r²SCAN and HSE06 on the channel's crystal in our DFT code (8 atoms): 120 s on 16 vCPUs (Intel Xeon).", "melt and quench of the insulator on the channel with PET-MAD, 10 runs (233 atoms): 605 to 1,490 s each on 16 vCPUs (AMD EPYC, Intel Xeon).", "r²SCAN relaxation of the stack in our DFT code, 10 runs (233 atoms): 104 to 267 s each on 16 vCPUs (AMD EPYC, Intel Xeon).", "melt, quench and vibrations of the glass with PET-MAD, on its energy's gradient, 6 runs (112 atoms): 3,404 to 3,529 s each on 4 vCPUs (AMD EPYC).", "r²SCAN relaxation of the glass in our DFT code, 6 runs (112 atoms): 133 to 341 s each on 16 vCPUs (AMD EPYC, Intel Xeon).", "levels of the glass in our DFT code, once with HSE06 and twice with dielectric-dependent PBE0, 6 runs (112 atoms): 190 to 817 s each on 16 vCPUs (AMD EPYC, Intel Xeon)."]}